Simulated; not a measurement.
{"material": "Hf5Si3", "space_group": "P6_3/mcm (193)", "method": "Plane-wave PAW DFT in our DFT code, on a perfect, fully ordered crystal, which may really be disordered, or stable only at another pressure or temperature. The main method, r²SCAN, relaxed it at 0 K within its space group, and searched its primitive cell for a lower electronic or magnetic state. Its Fermi surface is in r²SCAN, PBEsol, LAK (the meta-GGA of Lebeda, Aschebrock and Kümmel), HSE06 and r²SCAN with spin–orbit coupling, all from that structure and any moments, with no further search. Spin–orbit coupling is left out unless it's named. The interpolated bands were cut into sheets at a row of energies, for a thermal mean at 295 K, and Chambers's formula was summed over the electrons' semiclassical orbits on them, without magnetic breakdown. Except in any section on phonons, the scattering isn't calculated. Every state is assumed to have either the same mean free path λ or the same relaxation time, whose size then cancels from the weak-field Hall coefficient. In r²SCAN, PBEsol, LAK, HSE06 and r²SCAN with spin–orbit coupling the sheets are the program's coarser ones, since the run with the usual ones failed. The Hall tensors for assumed scattering in r²SCAN, PBEsol, LAK, HSE06 and r²SCAN with spin–orbit coupling, at 295 K, and any bands' parts of them, come instead from further runs, in which our own code summed the weak-field limit of Chambers's formula over the sheets' triangles, with no orbits. Those sheets were cut at the usual accuracy, though in PBEsol and HSE06 without the program's optional refinement.", "definitions": "The Hall tensor R is that of E = (R B) × J, and is negative for electrons. Its mean is a third of its trace. The Hall density is 1/|eR|, from that mean, and counts the carriers only for a single round pocket. ρλ is the resistivity times an equal path, and its mean is that of the mean conductivity. The Hall mobility is the size of the mean R over the mean resistivity, so in an anisotropic metal it mixes directions. It's left out where the anisotropy is extreme, or puts it above the mobility for every choice of axes. The ballistic conductance is per area of the named plane. x lies along a, y in the plane of a and b, and z at right angles to both.", "tests": "Our tests, as shares of a Hall tensor's largest component (or of 0.5e-10 m³/C, if that is more), for assumed scattering: in the main method, finer meshes and sheets moved about 4,000 metals' tensors at 0 K by a median 0.3%, about one in 100 by over 10%, and the worst by 56%. Our own sum over the triangles stands in for the orbits where the usual sheets failed, where ρλ differs over tenfold between directions, or where the tensors at 0 and 295 K lie very far apart. In PBEsol, VASP with BoltzTraP2 repeated 131 cells of up to 8 atoms within a median 2.5% for equal paths and 5% for equal times, though a tenth were over about 20% off, and the worst 73%. The finer settings moved the mean transverse magnetoresistance at 100 T nm by a median 0.3% of itself and up to 20%, where it's over 0.001%. HSE06's k-mesh is twice as coarse as the others', and neither it nor the phonons' meshes were tested.", "lab_check": "Our Hall coefficients missed their lab check, which was fixed beforehand for equal paths. In 15 nonmagnetic compounds at room temperature, two of them silicides and none an aluminide, the main method's differed from the measured ones by a median 59%, with one sign wrong, and 5 of 14 elements' signs were wrong too. For equal times the compounds' differed by 57%, with no sign wrong. With the phonons' own scattering they differed by 39%, with no sign wrong, in the 14 that gave a value. Most of the measurements are of films or were read off figures, and three doubtful ones were left out. Other studies of three of our worst misses, which we looked for only afterwards, differ from those used by up to tenfold and lie nearer to ours, so these figures may overstate our errors up to twofold.", "series": ["The Hf–Si system: Hall coefficients", "Crystals in P6_3/mcm with 6 Si and 4+6 X in the primitive cell: Hall coefficients", "Crystals in P6_3/mcm with 4+6 Hf and 6 X in the primitive cell: Hall coefficients"], "doubts": ["Some of these results are doubtful; see the notes after them."], "with_the_phonons'_scattering": "Its phonons weren't calculated, so its stability is unchecked too.", "Hall_coefficient_at_295_K_for_assumed_scattering_1e-10_m3_C": {"r²SCAN": {"equal_mean_free_paths": {"field along a": -1.6, "field along c": -0.998, "mean": -1.4}, "equal_relaxation_times": {"field along a": -0.833, "field along c": 6.5, "mean": 1.61}}, "PBEsol": {"equal_mean_free_paths": {"field along a": -1.55, "field along c": -1.06, "mean": -1.38}, "equal_relaxation_times": {"field along a": -0.741, "field along c": 6.5, "mean": 1.67}}, "LAK": {"equal_mean_free_paths": {"field along a": -1.51, "field along c": -1.28, "mean": -1.43}, "equal_relaxation_times": {"field along a": -0.851, "field along c": 6.29, "mean": 1.53}}, "HSE06": {"equal_mean_free_paths": {"field along a": -1.13, "field along c": 2.22, "mean": -0.011}, "equal_relaxation_times": {"field along a": -0.125, "field along c": 9.09, "mean": 2.95}}, "r²SCAN with spin–orbit coupling": {"equal_mean_free_paths": {"field along a": -1.44, "field along c": -1.08, "mean": -1.32}, "equal_relaxation_times": {"field along a": -0.91, "field along c": 7.49, "mean": 1.89}}}, "its_mean_for_equal_paths": {"sign": "It's within 0.05e-10 m³/C of zero in at least one method, so its sign is unsure.", "range_across_methods_1e-10_m3_C": 1.42, "as_percent_of_their_mean_size": 130.0, "equal_times_give_the_opposite_sign_in": ["r²SCAN", "PBEsol", "LAK", "r²SCAN with spin–orbit coupling"]}, "by_band_in_r²SCAN_for_equal_paths": {"about": "The bands near the Fermi level, upwards in energy, but for those with next to no part. Two that a screw axis sticks together on a face of the zone count as one.", "bands": [{"percent_of_the_conductivity": 52.8, "part_of_the_mean_Hall_coefficient_1e-10_m3_C": 4.39}, {"percent_of_the_conductivity": 47.2, "part_of_the_mean_Hall_coefficient_1e-10_m3_C": -5.79}]}, "magnetoresistance": {"about": "The rise of the resistivity in a field, in % and to no finer than 0.001, for equal paths. It depends only on the field times the path. A mean is over fields and currents along x, y and z. These values have no lab check.", "transverse_mean": {"r²SCAN": {"100 T nm": 2.3, "1000 T nm": 42.0}, "PBEsol": {"100 T nm": 2.4, "1000 T nm": 42.0}, "LAK": {"100 T nm": 2.5, "1000 T nm": 44.0}, "HSE06": {"100 T nm": 2.1, "1000 T nm": 38.0}, "r²SCAN with spin–orbit coupling": {"100 T nm": 2.1, "1000 T nm": 42.0}}, "longitudinal_mean": {"r²SCAN": {"100 T nm": 1.0, "1000 T nm": 14.0}, "PBEsol": {"100 T nm": 1.1, "1000 T nm": 14.0}, "LAK": {"100 T nm": 1.1, "1000 T nm": 15.0}, "HSE06": {"100 T nm": 0.8, "1000 T nm": 12.0}, "r²SCAN with spin–orbit coupling": {"100 T nm": 0.7, "1000 T nm": 12.0}}, "in_r²SCAN_at_100_T_nm": {"field along x": {"current along x": 1.4, "current along y": 3.0, "current along z": 2.3}, "field along y": {"current along x": 3.0, "current along y": 1.4, "current along z": 2.3}, "field along z": {"current along x": 1.6, "current along y": 1.6, "current along z": 0.3}}}, "Fermi_surface": {"r²SCAN": {"rho_lambda_1e-16_ohm_m2": {"along a": 29.6, "along c": 16.6, "mean": 23.5}, "mean_speed_1e5_m_s": 4.4, "ballistic_conductance_1e15_S_m2": {"(0001)": 0.377, "(10-10)": 0.261, "(11-20)": 0.259, "(10-11)": 0.358}}, "PBEsol": {"rho_lambda_1e-16_ohm_m2": {"along a": 28.9, "along c": 16.7, "mean": 23.2}, "mean_speed_1e5_m_s": 4.15, "ballistic_conductance_1e15_S_m2": {"(0001)": 0.377, "(10-10)": 0.267, "(11-20)": 0.266, "(10-11)": 0.36}}, "LAK": {"rho_lambda_1e-16_ohm_m2": {"along a": 29.7, "along c": 16.4, "mean": 23.4}, "mean_speed_1e5_m_s": 4.44, "ballistic_conductance_1e15_S_m2": {"(0001)": 0.382, "(10-10)": 0.261, "(11-20)": 0.259, "(10-11)": 0.36}}, "HSE06": {"rho_lambda_1e-16_ohm_m2": {"along a": 31.5, "along c": 17.4, "mean": 24.8}, "mean_speed_1e5_m_s": 5.25, "ballistic_conductance_1e15_S_m2": {"(0001)": 0.36, "(10-10)": 0.244, "(11-20)": 0.243, "(10-11)": 0.339}}, "r²SCAN with spin–orbit coupling": {"rho_lambda_1e-16_ohm_m2": {"along a": 31.1, "along c": 16.8, "mean": 24.2}, "mean_speed_1e5_m_s": 4.1, "ballistic_conductance_1e15_S_m2": {"(0001)": 0.37, "(10-10)": 0.25, "(11-20)": 0.247, "(10-11)": 0.35}}}, "at_0_K": {"Hall_coefficient_1e-10_m3_C": {"r²SCAN": {"equal_mean_free_paths": {"field along a": -1.6, "field along c": -1.6, "mean": -1.6}, "equal_relaxation_times": {"field along a": -0.914, "field along c": 6.2, "mean": 1.46}}}, "largest_change_of_a_component_with_finer_meshes_and_sheets_in_r²SCAN": {"equal_mean_free_paths": {"1e-10_m3_C": 0.067, "percent_of_the_largest_component": 4.2}, "equal_relaxation_times": {"1e-10_m3_C": 0.025, "percent_of_the_largest_component": 0.4}}}, "copper_calculated_likewise": {"Hall_coefficient_at_295_K_1e-10_m3_C": {"with_the_phonons'_scattering": {"r²SCAN": -0.399, "PBEsol": -0.389, "RPBE": -0.477}, "equal_mean_free_paths": {"r²SCAN": -0.357, "PBEsol": -0.358, "LAK": -0.35, "HSE06": -0.375}, "equal_relaxation_times": {"r²SCAN": -0.452, "PBEsol": -0.453, "LAK": -0.444, "HSE06": -0.472}}, "transverse_magnetoresistance_at_100_T_nm_percent": {"r²SCAN": 0.027, "PBEsol": 0.027, "LAK": 0.027, "HSE06": 0.028}}, "structure_in_r²SCAN": {"conventional_cell": {"lengths_A": [7.8614, 7.8614, 5.4814], "angles_deg": [90.0, 90.0, 120.0]}, "primitive_vectors_A": [[7.8614, 0.0, 0.0], [-3.9307, 6.8082, 0.0], [0.0, 0.0, 5.4814]], "fractional_sites": [["Hf", 0.3333, 0.6667, 0.0], ["Hf", 0.6667, 0.3333, 0.5], ["Hf", 0.6667, 0.3333, 0.0], ["Hf", 0.3333, 0.6667, 0.5], ["Hf", 0.2528, 0.0, 0.25], ["Hf", 0.0, 0.2528, 0.25], ["Hf", 0.7472, 0.7472, 0.25], ["Hf", 0.7472, 0.0, 0.75], ["Hf", 0.0, 0.7472, 0.75], ["Hf", 0.2528, 0.2528, 0.75], ["Si", 0.6096, 0.0, 0.25], ["Si", 0.0, 0.6096, 0.25], ["Si", 0.3904, 0.3904, 0.25], ["Si", 0.3904, 0.0, 0.75], ["Si", 0.0, 0.3904, 0.75], ["Si", 0.6096, 0.6096, 0.75]]}, "notes_on_the_results": {"doubts": ["In HSE06 the program warned of a possible lower state, with a gap or unpaired spins, though true metals can get that warning too. None was searched for.", "The mean Hall coefficient's sign depends on the scattering: r²SCAN's for equal paths is the opposite of that for equal times, and so may be wrong.", "In r²SCAN its bands' parts of the mean Hall coefficient for equal paths nearly cancel, so unequal scattering could change even its sign."]}, "run_times": ["r²SCAN relaxation of the crystal, with a search for lower electronic states, in our DFT code (16 atoms): 315 s on 32 vCPUs (Intel Xeon).", "r²SCAN Fermi sheets at 295 K, with their orbits in a magnetic field, in our DFT code, in which at least one calculation stopped for want of memory: 457 s on 16 vCPUs (Intel Xeon).", "r²SCAN Fermi sheets at 295 K, with their orbits in a magnetic field, in our DFT code (16 atoms): 77 s on 16 vCPUs (AMD EPYC).", "r²SCAN Fermi sheets at 0 K, with their orbits in a magnetic field, in our DFT code, 2 runs (16 atoms): 34 to 126 s each on 16 vCPUs (AMD EPYC 9755, AMD EPYC 9R45).", "PBEsol Fermi sheets at 295 K, with their orbits in a magnetic field, in our DFT code, in which at least one calculation stopped for want of memory: 383 s on 16 vCPUs (Intel Xeon).", "PBEsol Fermi sheets at 295 K, with their orbits in a magnetic field, in our DFT code (16 atoms): 77 s on 16 vCPUs (AMD EPYC).", "LAK Fermi sheets at 295 K, with their orbits in a magnetic field, in our DFT code, in which at least one calculation stopped for want of memory: 290 s on 16 vCPUs (Intel Xeon).", "LAK Fermi sheets at 295 K, with their orbits in a magnetic field, in our DFT code (16 atoms): 122 s on 16 vCPUs (AMD EPYC 9755).", "HSE06 Fermi sheets at 295 K, with their orbits in a magnetic field, in our DFT code, in which at least one calculation stopped for want of memory: 147 s on 16 vCPUs (AMD EPYC 9R45).", "HSE06 Fermi sheets at 295 K, with their orbits in a magnetic field, in our DFT code (16 atoms): 63 s on 16 vCPUs (AMD EPYC).", "r²SCAN with spin–orbit coupling Fermi sheets at 295 K, with their orbits in a magnetic field, in our DFT code, in which at least one calculation stopped for want of memory: 980 s on 16 vCPUs (AMD EPYC 9755).", "r²SCAN with spin–orbit coupling Fermi sheets at 295 K, with their orbits in a magnetic field, in our DFT code (16 atoms): 124 s on 16 vCPUs (AMD EPYC).", "r²SCAN Fermi sheets at 295 K, for the sum over their triangles, in our DFT code (16 atoms): 377 s on 16 vCPUs (Intel Xeon).", "PBEsol Fermi sheets at 295 K, for the sum over their triangles, in our DFT code (16 atoms): 84 s on 16 vCPUs (Intel Xeon).", "LAK Fermi sheets at 295 K, for the sum over their triangles, in our DFT code, 2 runs (16 atoms): 45 to 860 s each on 16 vCPUs (AMD EPYC, Intel Xeon).", "HSE06 Fermi sheets at 295 K, for the sum over their triangles, in our DFT code (16 atoms): 75 s on 16 vCPUs (AMD EPYC).", "r²SCAN with spin–orbit coupling Fermi sheets at 295 K, for the sum over their triangles, in our DFT code, 2 runs (16 atoms): 223 to 879 s each on 16 vCPUs (AMD EPYC)."]}